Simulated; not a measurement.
{"formula": "CsH4I3", "space_group": "C2/m", "property": "band gap", "method": {"name": "HSE06, without phonons or spin–orbit coupling, but for the values that name the coupling", "program": "dft", "known_error": "In our tests on 150 semiconductors to which it gave 1 to 4 eV, HSE06 missed the measured gap by 0.3 eV on average, and was up to about 1 eV too narrow in ionic ones."}, "notes": ["The change that spin–orbit coupling makes to the gap is from HSE06 made self-consistent with it.", "In our tests on 16 gaps under 4 eV, HSE06 with the coupling was 0.2 eV narrower than measured on average, and it can be 1 eV narrower in an ionic crystal.", "Coordinates of k are in the reciprocal axes of the conventional cell."], "values": {"band_gap_eV": 2.4, "gap_type": "indirect", "valence_top_at": "Γ", "conduction_bottom_at": "zone-boundary point k = (0, 0, 0.5)", "least_direct_gap_eV": 2.59, "least_direct_gap_at": "zone-boundary point k = (0, 0, 0.5)", "band_gap_with_spin_orbit_eV": 2.28, "least_direct_gap_with_spin_orbit_eV": 2.34}, "structure": {"cell": {"a": 16.352, "b": 5.167, "c": 6.003, "beta": 104.73}, "sites": [["Cs", "2a", 0, 0, 0], ["H", "4i", 0.1648, 0, 0.474], ["H", "4i", 0.1881, 0, 0.3819], ["I", "2d", 0, 0.5, 0.5], ["I", "4i", 0.3444, 0, 0.121]], "relaxed_in": "r²SCAN+rVV10", "starting_structure": "a calculated one from the Alexandria database"}, "ground_state": {"method": "r²SCAN+rVV10", "program": "dft", "energy_above_hull_meV_per_atom": 31, "band_gap_eV": 1.81, "band_gap_with_spin_orbit_eV": 1.7, "magnetic_order": "none"}, "run_times": {"this_property": ["HSE06 single point with band energies, 2 runs (8 atoms): 6 s (20 k-points, bands at 1 k-point) and 13 s (48 k-points, bands at 9 k-points) on 16 vCPUs (AMD EPYC).", "HSE06+SOC single point with band energies (8 atoms, 20 k-points, bands at 1 k-point): 25 s on 16 vCPUs (AMD EPYC).", "Together these used 12 vCPU-minutes."]}}